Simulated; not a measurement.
{"formula": "KLi2As", "space_group": "Pmmn", "property": "electric field gradients and quadrupole couplings", "method": {"name": "r²SCAN", "program": "dft", "known_error": "In our tests on 74 crystals, 83 quadrupole couplings of various elements lay typically 10% from the measured ones, and within 25% four times in five, though small ones can be far off."}, "notes": ["The gradients are for atoms at rest. Vzz is the tensor's principal value of largest size. A coupling is the size of eQVzz/h, for the isotope's tabulated quadrupole moment Q (Stone, IAEA, INDC(NDS)-0833, 2021).", "The remaining notes are on the crystal's structure and ground state.", "The gap in r²SCAN is typically 20 to 30% too narrow, by our tests."], "caution": "Some of these results are doubtful; see the notes after them.", "structure": {"origin_choice": 2, "cell": {"a": 4.444, "b": 6.676, "c": 6.271}, "sites": [["K", "2a", 0.25, 0.25, 0.0989], ["Li", "4e", 0.25, 0.0546, 0.596], ["As", "2b", 0.25, 0.75, 0.3385]], "relaxed_in": "r²SCAN", "starting_structure": "a calculated one from the Materials Project"}, "values": {"sites": {"K": {"Vzz_1e21_V_per_m2": 0.99, "asymmetry": 0.91, "isotope": "39K", "quadrupole_coupling_size_MHz": 1.45, "highest_NQR_line_MHz": 0.817}, "Li": {"Vzz_1e21_V_per_m2": 0.3, "asymmetry": 0.02, "isotope": "7Li", "quadrupole_coupling_size_MHz": 0.293, "highest_NQR_line_MHz": 0.146}, "As": {"Vzz_1e21_V_per_m2": 6.33, "asymmetry": 0.48, "Vzz_axis": "along c", "isotope": "75As", "quadrupole_coupling_size_MHz": 47.6, "highest_NQR_line_MHz": 24.7}}}, "ground_state": {"method": "r²SCAN", "program": "dft", "energy_above_hull_meV_per_atom": 0, "magnetic_order": "none"}, "notes_on_the_results": {"notes": ["By Löwdin's projections, As's p orbital along the axis of Vzz holds 1.62 electrons, and the two across it 1.66 each on average. These counts move charge from anions to cations, so they compare only between sites with like neighbours, and to about 0.03 electron. In our tests an imbalance of under 0.2 electron followed the gradient poorly.", "Where the asymmetry is near 1, Vzz's sign and axis say little."]}, "run_times": {"this_property": ["r²SCAN single point with electric field gradients (8 atoms, 192 k-points): 7 s on 4 vCPUs (AMD EPYC).", "r²SCAN single point (8 atoms, 192 k-points): 7 s on 4 vCPUs (AMD EPYC).", "Together these used 56 vCPU-seconds."]}}